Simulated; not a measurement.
{"formula": "YZrIn2", "space_group": "P4/mmm", "property": "relaxed structure and formation energy", "method": {"name": "r²SCAN", "program": "dft", "known_error": "On alloys and other crystals with few anions or none in our tests, it missed measured formation enthalpies by 0.05 eV per atom and volumes by 1.5% on average. Its competing phases and elements may have used any of our builds. Put on one zero, their energies agreed within 0.13 meV per atom in nine of ten, but about one magnetic run in fifty ended in another state."}, "notes": ["A learned potential took the relaxation's first steps, and DFT finished it. No distortion of lower symmetry was looked for, except any that an order of spins or orbitals brings, so the crystal may be unstable against one.", "The hull is built from a list of measured and predicted phases of these elements, in the same method. Most of those were relaxed by a learned potential and then loosely by DFT, which in a few left the potential's cell as it was.", "In our tests the cohesive energies of 22 transition metals missed by 0.4 eV per atom on average, and a compound carries its elements' errors in proportion.", "The states at the Fermi level are averaged over about 0.1 eV.", "The formation energy is relative to hcp Y (ferromagnetic in r²SCAN, unlike the real metal; the moments lower that metal by about 40 meV per Y atom), ω-Zr (lower in r²SCAN than its usual form) and tetragonal In.", "Our list of phases has no other structure of this formula, so none was compared.", "r²SCAN can give a metal moments that are too large, or that the real one lacks, and can choose the wrong order."], "caution": "Some of these results are doubtful; see the notes after them.", "values": {"formation_energy_eV_per_atom": -0.49, "energy_above_hull_meV_per_atom": 38, "cohesive_energy_eV_per_atom": 4.14, "band_gap_eV": 0.0, "states_at_fermi_level_per_eV_per_atom": 0.65, "unenhanced_sommerfeld_coefficient_mJ_per_K2_per_mol_of_atoms": 1.52, "density_g_per_cm3": 7.12, "volume_Å3_per_atom": 23.88, "magnetic_order": "antiferromagnetic", "kind_of_order_is_decided_in_this_method": false, "net_moment_μB_per_formula_unit": 0.0, "dimensions_of_bonding": 3, "is_polar": false, "nearest_neighbours_Å": {"Zr–In": 3.14, "Y–Y": 3.27}, "neighbours": {"Y": "4 Y at 3.27 Å and 8 In at 3.29 Å [cuboctahedron]", "Zr": "8 In at 3.14 Å and 4 Zr at 3.27 Å [cuboctahedron]", "In": "4 Zr at 3.14 Å, 4 In at 3.27 Å and 4 Y at 3.29 Å [cuboctahedron]"}, "lowest_mixture_of_other_formulas": [{"formula": "YIn", "space_group": "Cmcm", "share_of_atoms": 0.5, "formation_energy_eV_per_atom": -0.621, "structure_is_by_analogy": true}, {"formula": "ZrIn", "space_group": "P4/mmm", "share_of_atoms": 0.5, "formation_energy_eV_per_atom": -0.434, "structure_is_from": "the Materials Project"}], "energy_above_that_mixture_meV_per_atom": 38}, "structure": {"cell": {"a": 3.271, "c": 8.926}, "sites": [["Y", "1a", 0, 0, 0], ["Zr", "1b", 0, 0, 0.5], ["In", "2h", 0.5, 0.5, 0.2614]], "relaxed_in": "r²SCAN", "before_relaxation": {"source": "a calculated one from the Alexandria database", "space_group": "P4/mmm", "cell": {"a": 3.289, "c": 8.917}, "sites": [["Y", "1a", 0, 0, 0], ["Zr", "1b", 0, 0, 0.5], ["In", "2h", 0.5, 0.5, 0.2617]]}}, "notes_on_the_results": {"notes": ["The YIn in the mixture lies 17 meV per atom below a measured form, which is in space group Pm-3m (COD 1539397).", "The magnetic order is undecided, since the lowest states are too close to rank with confidence."]}, "run_times": {"relaxation_and_ground_state": ["The learned potential PET-MAD, first guess at the structure, which DFT may not use (4 atoms): 10 s on 4 vCPUs (AMD EPYC).", "r²SCAN single point, 10 runs: from 6 s (4 atoms, 432 k-points, light settings) to 20 s (8 atoms, 243 k-points, spin-polarised, light settings) on 4 vCPUs, summing to 2.3 min.", "r²SCAN single point, 3 runs (spin-polarised): from 13 s (16 atoms, 144 k-points, light settings) to 16 s (8 atoms, 1,156 k-points) on 16 vCPUs (AMD EPYC), summing to 45 s.", "r²SCAN relaxation (4 atoms, 384 k-points, spin-polarised, 5 steps): 19 s on 4 vCPUs (AMD EPYC).", "r²SCAN relaxation, 3 runs (spin-polarised): from 15 s (4 atoms, 2,312 k-points, 5 steps) to 26 s (8 atoms, 1,156 k-points, 4 steps) on 16 vCPUs (AMD EPYC), summing to 64 s.", "r²SCAN single point with band energies (8 atoms, 1,156 k-points, bands at 141 k-points, spin-polarised): 26 s on 16 vCPUs (AMD EPYC).", "Together these used 47 vCPU-minutes."]}}